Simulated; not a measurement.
{"formula": "CsGdMgSe3", "space_group": "Cmcm", "property": "Bader charges", "method": {"name": "r²SCAN+rVV10, with Bader's analysis of the density", "program": "our DFT code", "known_error": "In our tests on over 100 crystals, our DFT code's and VASP's mean charges of an element differed by 0.01 e in the median, and by about 0.3 e at most, in perchlorates, where our DFT code's match a calculation with all the electrons."}, "notes": ["Sites are numbered by element in the order of the structure's list, and are given only where an element's atoms differ by 0.05 e or more.", "A Bader charge is not an oxidation state: in a salt it's usually smaller, and in an alloy it also counts how the atoms share the space.", "Our own script averages the atoms' charges, and gives any maximum of the density on a bond between two like atoms of a non-metal or metalloid to those atoms.", "The remaining notes are on the crystal's structure and ground state.", "The gap in r²SCAN+rVV10 is typically 20 to 30% too narrow, by our tests.", "r²SCAN+rVV10 can choose the wrong magnetic order, or give one to a crystal that really has none."], "structure": {"cell": {"a": 4.265, "b": 15.756, "c": 11.214}, "sites": [["Cs", "4c", 0, 0.2608, 0.25], ["Gd", "4a", 0, 0, 0], ["Mg", "4c", 0, 0.5408, 0.25], ["Se", "4c", 0, 0.9468, 0.25], ["Se", "8f", 0, 0.3804, 0.5539]], "relaxed_in": "r²SCAN+rVV10", "starting_structure": "a calculated one from the Alexandria database"}, "values": {"mean_charges_e": {"Cs": 0.81, "Gd": 1.86, "Mg": 1.63, "Se": -1.44}, "charges_of_unlike_sites_e": {"Se1": -1.49, "Se2": -1.41}, "mean_basin_volumes_Å3": {"Cs": 38.8, "Gd": 17.6, "Mg": 6.4, "Se": 41.8}}, "ground_state": {"method": "r²SCAN+rVV10", "program": "our DFT code", "energy_above_hull_meV_per_atom": 14, "magnetic_order": "antiferromagnetic"}, "run_times": {"this_property": ["Our DFT code, r²SCAN+rVV10 single point with Bader charges (24 atoms, 72 k-points, spin-polarised): 1.7 min on 16 vCPUs (AMD EPYC)."]}}